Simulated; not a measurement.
{"formula": "Ba2Zn2Si", "space_group": "C2/m", "property": "Bader charges", "method": {"name": "r²SCAN, with Bader's analysis of the density", "program": "our DFT code", "known_error": "In our tests on over 100 crystals, our DFT code's and VASP's mean charges of an element differed by 0.01 e in the median, and by about 0.3 e at most, in perchlorates, where our DFT code's match a calculation with all the electrons."}, "notes": ["Sites are numbered by element in the order of the structure's list, and are given only where an element's atoms differ by 0.05 e or more.", "A Bader charge is not an oxidation state: in a salt it's usually smaller, and in an alloy it also counts how the atoms share the space.", "Our own script averages the atoms' charges, and gives any maximum of the density on a bond between two like atoms of a non-metal or metalloid to those atoms.", "Electrons between the atoms, as in an electride, count as an atom's unless the density has a maximum there."], "caution": "The crystal's structure or ground state is in some doubt; see the notes after the results.", "values": {"mean_charges_e": {"Ba": 1.16, "Zn": -0.59, "Si": -1.15}, "charges_of_unlike_sites_e": {"Ba1": 1.12, "Ba2": 1.21, "Zn1": -0.31, "Zn2": -0.87}, "mean_basin_volumes_Å3": {"Ba": 31.2, "Zn": 29.4, "Si": 31.2}}, "structure": {"cell": {"a": 12.474, "b": 4.35, "c": 12.108, "beta": 111.84}, "sites": [["Ba", "4i", 0.0965, 0, 0.3975], ["Ba", "4i", 0.3049, 0, 0.8701], ["Zn", "4i", 0.0356, 0, 0.907], ["Zn", "4i", 0.3728, 0, 0.3555], ["Si", "4i", 0.4323, 0, 0.1781]], "relaxed_in": "r²SCAN", "starting_structure": "a calculated one from the Alexandria database"}, "ground_state": {"method": "r²SCAN", "program": "our DFT code", "energy_above_hull_meV_per_atom": 49, "magnetic_order": "ferromagnetic", "kind_of_order_is_decided_in_this_method": false}, "notes_on_the_results": {"notes": ["The remaining notes are on the crystal's structure and ground state.", "The magnetic order is undecided, since a rougher run with opposed spins, which are slight within the atomic spheres, ended near or below parallel spins and wasn't followed up. DFT often gives a metal weak moments that the real one lacks, so this one's may not be real."]}, "run_times": {"this_property": ["Our DFT code, r²SCAN single point with Bader charges (10 atoms, 288 k-points, spin-polarised): 50 s on 16 vCPUs (AMD EPYC)."]}}